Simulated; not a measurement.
{"formula": "FeRhNbO6", "space_group": "P4_2nm", "property": "a calculation that gave no result", "of": {"calculation": "the electrons' response", "settings": {"functional": "hse06"}}, "method": {"name": "the electrons' response in HSE06, for the crystal as relaxed in r²SCAN+U (U = 2.5 eV on Fe)", "program": "dft"}, "notes": ["The remaining notes are on the crystal's structure and ground state.", "r²SCAN+U can choose the wrong magnetic order, or give one to a crystal that really has none."], "caution": "The crystal's structure or ground state is in some doubt; see the notes after the results.", "structure": {"cell": {"a": 4.637, "c": 9.157}, "sites": [["Fe", "2a", 0, 0, 0], ["Rh", "2a", 0, 0, 0.3327], ["Nb", "2a", 0, 0, 0.6627], ["O", "4c", 0.1971, 0.1971, 0.1688], ["O", "4c", 0.1974, 0.1974, 0.502], ["O", "4c", 0.201, 0.201, 0.8291]], "relaxed_in": "r²SCAN+U (U = 2.5 eV on Fe)", "starting_structure": "a calculated one from the Alexandria database"}, "ground_state": {"method": "r²SCAN+U", "program": "dft", "energy_above_hull_meV_per_atom": 88, "magnetic_order": "antiferromagnetic", "kind_of_order_is_decided_in_this_method": false}, "notes_on_the_results": {"notes": ["The electrons, or their response, did not reach self-consistency.", "The remaining notes are on the crystal's structure and ground state.", "The magnetic order is undecided, since the lowest states are too close to rank with confidence.", "The crystal has moments on Rh, which has no U, and in our tests on such compounds so narrow a gap in r²SCAN+U was typically a seventh of HSE06's.", "The ground state leaves out spin–orbit coupling, which is strong on Rh, and can change or remove the moments, and with them the order and any gap."]}, "run_times": {"this_calculation": ["HSE06 single point (36 atoms, 32 k-points, spin-polarised): 78 min on 16 vCPUs (Intel Xeon).", "HSE06 DFPT permittivity and Born charges with their ground state, stopped by an error, 2 runs (36 atoms, 32 k-points, spin-polarised): 36 to 38 min each on 32 vCPUs (Intel Xeon).", "Together these used 60 vCPU-hours."]}}